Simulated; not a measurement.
{"formula": "Ba4TiN4", "space_group": "P-1", "property": "point defect", "of": {"defect": "Nb on Ti's site"}, "method": {"name": "HSE06 supercell at one k-point, with the atoms held where r²SCAN left them after a search in PBEsol, and corrected for its size", "program": "VASP 6.6.1, with our DFT code for the band gap and the permittivities, and pydefect 0.10.1 for the correction"}, "notes": ["Charges from +1 to −1 were calculated, in a supercell of 54 atoms whose images lie 10.7 Å apart. There, at one mean-value k-point, away from Γ, VASP relaxed ten defect structures with PBEsol, and then, with r²SCAN, the best at each charge that the defect held. A relaxation stops, often at its first step in the second functional, once it is predicted to gain under 4 meV more in the first or 8 meV in the second, and that gain is counted. One that runs out of steps may have up to 50 meV left. The size correction (after Kumagai and Oba) uses a static permittivity of 21 to 31 by axis.", "Only the nearest neighbours are listed, so longer bonds may be left out.", "The remaining notes are on the crystal's structure and ground state.", "The gap in r²SCAN is typically 20 to 30% too narrow, by our tests."], "caution": "Some of these results are doubtful; see the notes after them.", "structure": {"cell": {"a": 6.716, "b": 6.79, "c": 9.646, "alpha": 72.2, "beta": 79.42, "gamma": 66}, "sites": [["Ba", "2i", 0.2114, 0.005, 0.0617], ["Ba", "2i", 0.2471, 0.7304, 0.4604], ["Ba", "2i", 0.2697, 0.0766, 0.6542], ["Ba", "2i", 0.2914, 0.5245, 0.8797], ["Ti", "2i", 0.2312, 0.3381, 0.2562], ["N", "2i", 0.035, 0.1746, 0.3177], ["N", "2i", 0.0755, 0.6388, 0.1373], ["N", "2i", 0.4004, 0.3141, 0.4113], ["N", "2i", 0.4591, 0.1807, 0.1267]], "relaxed_in": "r²SCAN", "starting_structure": "a calculated one from the Materials Project"}, "values": {"host_band_gap_eV": 1.67, "stable_charges": [1, 0], "transition_levels": [{"charges": "+1/0", "above_valence_band_eV": null, "below_conduction_band_eV": null}]}, "ground_state": {"method": "r²SCAN", "program": "our DFT code", "energy_above_hull_meV_per_atom": 44, "magnetic_order": "none"}, "notes_on_the_results": {"notes": ["VASP then ran HSE06 on two of the defect's structures and on the perfect cell, with the atoms held. Those are the states that were stable in r²SCAN or might become so, with any other spin that lay lowest in PBEsol but that neither of the two could hold, and the hybrid hasn't tested any other charge. The valence-band top is the perfect cell's highest level, moved by r²SCAN's step from its k-point to the true top, and the gap of 1.7 eV is HSE06's by our DFT code.", "A carrier is widely spread in the hybrid. In so small a cell its exchange with itself and the size correction then make its level too deep, so that isn't settled.", "As the Fermi level rises through the gap, the defect's charge goes from +1 to 0. (+1/0) isn't settled, and came out 1.41 eV above the valence-band top and 0.26 eV below the conduction-band bottom. No negative state was found to be stable in the gap.", "Counting from the valence-band top, the study from r²SCAN's energies, in the same gap, has (+1/0) shallow, about 0.015 eV from the conduction-band bottom by a hydrogen-like model.", "At a charge of +1, it has 4 N at 1.98 Å, where Ti had 4 N at 1.96 Å. At a charge of 0, with one unpaired electron and 45% of the atoms' spin on three Ba, it has 4 N at 1.96 to 1.99 Å, where Ti had 4 N at 1.96 Å.", "At a charge of 0 a carrier has a wide orbital, which in so small a cell gains up to 0.11 eV too much by exchange with itself, so it may be bound that much less.", "Where Nb has a partly filled d or f shell, its levels are less sure, since its structures and spins come from semilocal functionals, and a hybrid too can misplace such a shell. At a charge of −1 the extra electrons spread widely from each of the search's usual starting structures that settled in PBEsol, whose conduction band lies too low. So four distorted starting structures were relaxed again at a k-point where that band lies 0.08 eV higher. None gave a settled structure with those electrons localised in the gap. A DX centre isn't ruled out."], "on_the_method": {"known_error": "Twenty donors' levels were 0.13 eV from measured ones on average, but the eight deeper than 0.1 eV were 0.3 off and the worst 1.2."}}, "run_times": {"this_property": ["Our DFT code, r²SCAN single point (18 atoms, 24 k-points): 18 s on 4 vCPUs (Intel Xeon).", "Our DFT code, HSE06 single point with band energies (18 atoms, 48 k-points, bands at 1 k-point): 2.6 min on 32 vCPUs (Intel Xeon).", "Our DFT code, r²SCAN single point with band energies (18 atoms, 60 k-points, bands at 4 k-points): 10 s on 16 vCPUs (Intel Xeon).", "Our DFT code, r²SCAN DFPT Γ-point phonons, permittivity and Born charges with their ground state (18 atoms, 75 k-points, further k-points of its own for the field's response): 91 s on 16 vCPUs (AMD EPYC).", "pydefect, finite-size charge corrections, 10 runs: 3 to 4 s each on 4 vCPUs, summing to 33 s.", "Its runs, timed or not, include those on the perfect crystal, and the semilocal search for the defect's structures."]}}